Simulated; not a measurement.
{"formula": "K2SrBr4", "space_group": "Pbam", "property": "refractive index and optical absorption", "method": {"name": "r²SCAN+rVV10 by independent particles, moved to HSE06's gap, without excitons, local fields, phonons or spin–orbit coupling", "program": "dft", "known_error": "In our tests on 54 crystals with direct gaps over 1.2 eV, it missed the refractive index measured below the gap by 3% on average, while Abbe numbers were about a quarter too high, and absorption near the edge was often only half the measured."}, "notes": ["The onsets rest on HSE06's gap, which is too narrow in such halides, and leave out excitons, which lower a real edge and so take back part of that error. In our tests on five, that gap lay from 1.5 eV under the measured edge of absorption to 0.3 above it.", "The remaining notes are on the crystal's structure and ground state.", "The gap of a halide in r²SCAN+rVV10 is typically 25 to 35% too narrow, by our tests."], "caution": "Some of these results are doubtful; see the notes after them.", "structure": {"cell": {"a": 8.11, "b": 13.243, "c": 4.63}, "sites": [["K", "4g", 0.0842, 0.3165, 0], ["Sr", "2b", 0, 0, 0.5], ["Br", "4g", 0.2369, 0.0481, 0], ["Br", "4h", 0.1376, 0.7901, 0.5]], "relaxed_in": "r²SCAN+rVV10", "starting_structure": "a guess, made by putting other elements into another crystal's structure, and relaxing or resizing it with learned potentials"}, "values": {"refractive_index_at_long_wavelengths": 1.66, "electronic_permittivity": 2.77, "refractive_index_at_589_nm": 1.69, "birefringence_at_long_wavelengths": 0.005, "birefringence_at_589_nm": 0.005, "abbe_number": 38, "onset_of_direct_absorption_at_1_per_μm_eV": 5.67, "onset_above_band_gap_eV": 0.09, "onset_of_direct_absorption_at_10_per_μm_eV": 6.58, "direct_absorption_at_589_nm_per_μm": 0, "efficiency_of_an_ideal_solar_cell_0.5_μm_thick_by_direct_absorption_percent": 0.0}, "ground_state": {"method": "r²SCAN+rVV10", "program": "dft", "energy_above_hull_meV_per_atom": 12, "magnetic_order": "none"}, "notes_on_the_results": {"notes": ["Every transition is moved up by 0.65 eV, which makes the least direct gap 5.57 eV, as in HSE06. That is also its band gap.", "The transition across r²SCAN+rVV10's least direct gap, at Γ, is allowed: its Kane energy 2|p|²/m is 2.18 eV, as a mean over polarisations (0.00 along a, 6.5 along b and 0.00 along c). Another strong transition lies only 0.11 eV higher, and isn't counted.", "Some polarisation reaches 1 per μm at 5.59 eV, and at 5.81 eV all of them do, a spread of 0.22 eV. By axis, it is first reached at 5.70 eV along a, 5.59 eV along b and 5.81 eV along c.", "Up to 13 eV, the mean ε₂, smoothed by 0.1 eV, has peaks of 4.4 at 7.6 eV and 3.9 at 9.7 eV.", "Spin–orbit coupling, which is left out, narrows the least direct gap by 0.12 eV, and may move the onsets by as much."]}, "run_times": {"this_property": ["HSE06 single point with band energies (14 atoms, 18 k-points, bands at 6 k-points): 20 s on 16 vCPUs (Intel Xeon).", "r²SCAN+rVV10 single point with independent-particle optics (14 atoms, 36 k-points, 18-point k-mesh for the optics, 151 bands, k·p interpolation between the k-points): 2.1 min on 4 vCPUs (Intel Xeon).", "r²SCAN+rVV10 single point with independent-particle optics (14 atoms, 36 k-points, 1 k-point for the optics, 56 empty bands): 60 s on 4 vCPUs (Intel Xeon).", "Together these used 18 vCPU-minutes."]}}